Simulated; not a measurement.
{"defect": "a vacancy of O", "place": "1.8 Å into the amorphous HfO₂ from interface 1, amorphous InGaZn₄O₇ under amorphous HfO₂", "stack": "amorphous HfO₂ on amorphous InGaZn₄O₇", "series": ["the O vacancy in a stack of amorphous HfO₂ on amorphous InGaZn₄O₇, by its depth at interface 1, amorphous InGaZn₄O₇ under amorphous HfO₂"], "model": "The clean cell has 263 atoms and is 11.0 × 11.0 Å in the plane. It repeats 14 Å of amorphous InGaZn₄O₇ and 12 Å of amorphous HfO₂, with no vacuum. The periodic stack has 14 Å of amorphous InGaZn₄O₇ and 12 Å of amorphous HfO₂, with two abrupt interfaces and no hydrogen. Both glasses were melted and quenched together, with walls to keep their cations from mixing, on the learned potential NEP89, and then annealed on the learned potential PET-MAD, while a restraint kept the layers from polarising along the normal. This one was chosen from 10 that r²SCAN relaxed, by their energies, gaps, built-in fields and odd coordinations. r²SCAN aged it by keeping whichever of 560 local disturbances lowered it, and relaxed its atoms and its period at a fixed area. It is one model of many possible local structures.", "method": "Plane-wave PAW DFT in our DFT code, with waves that fade out about a cutoff of 510 eV and end at 561, the one k-point (¼, ¼, ¼) and 0.01 eV of Gaussian smearing. The meta-GGA r²SCAN and the screened hybrid HSE06 each relaxed all the atoms, at a fixed lattice. The learned potential PET-MAD, which knows no charge, relaxed 34 starts near this site and proposed 4 forms. Rough neutral single points, and then the relaxed states' orbitals, suggested which charges could be stable with the Fermi level between about 0.0 and 4.1 eV on HSE06's scale below. No charge past ±4 was tried, nor past ±2 in a cell that differs from the clean one only by an O atom or an added H. r²SCAN relaxed the likeliest forms, and some that were built by rule, with the charge +2, +1 or 0. In each charge that it held, it also relaxed any new form among the lowest two that another learned potential found from those forms and 32 or more distortions. That search had two rounds, whose starts and forms are counted together, repeats included. The second had more and other distortions, and handed up to twice as many forms to r²SCAN. HSE06 relaxed the lowest of them and further starts, with the charge +2 or 0. Each charge's lowest state was then solved again, in every functional, with a free spin and a search for lower electronic states. A charge counts only if it stays at the defect. Its periodic images are removed by this study's own solution of Komsa and Pasquarello's model, with a Gaussian charge and a fitted dipole between layers of calculated permittivity, lined up at the far atoms. As a check, HSE06 relaxed each state again in a cell of twice the area, without that search. A layer's band edges are calculated apart, in the same functional on a k-mesh, and lined up by the potential at its inner atoms. They are the bulk material's, and lack a thin layer's confinement, though a monolayer's are those of the lone sheet. A crystal's have r²SCAN's shift from spin–orbit coupling, which nothing else has, and a glass's lie in the tails of its bands. No energy has vibrations or temperature.", "known_errors": "Against 10 measured levels of dangling bonds at Si and SiC under SiO₂, HSE06 was 0.58 eV off on average (28% of the gap). That failed our check, as it did no better between like cases than predicting no change. On Si its +1/0 levels were on average 0.31 eV too low (28%), and its 0/−1 levels 0.13 eV too high (12%). On SiC those of a C adatom over a second-layer C, which may not be the measured centre, were 2.01 eV too high (62%). Against 46 measured levels of main-group defects in bulk crystals, placed in the middle of such stacks' channels, HSE06 gave a value for 43, and was 0.13 eV off on average (7% of the gap). That missed our marks, but beat predicting no change between like cases. Against 24 measured levels of transition metals placed likewise, HSE06 was 0.18 eV off on average (13% of the gap). That passed our check. Against 9 measured levels in insulators, which are less surely assigned, HSE06 gave a value for 7, and was 0.54 eV off on average (8% of the insulator's calculated gap), mostly too low. That missed our marks, but beat predicting no change between like cases. Against 36 measured valence offsets at insulators, HSE06 was 0.73 eV off on average (36% of their size), mostly too low. That missed our marks, but beat predicting no change between like cases. HSE06's isotropic hyperfine couplings were a median of 22% from 9 measured ones. That missed our marks, but beat predicting no change between like cases. A 4×4 k-mesh moved r²SCAN's formation energies of seven defects by up to 0.03 eV (about 1%) in a stack on Si that is 12 Å wide, and a Si vacancy's by 0.18 eV (about 5%) in one of 11 Å. The search for forms had one round unless the method says two, and it can miss a lower one, above all in a glass. After one round, a harder search put some charge over 0.1 eV lower in r²SCAN in 18 of 70 random defects, by 0.55 eV on average (19% of those formation energies) and up to 1.3. After two, a third round did so in 8 of 50 others, by 0.47 eV on average (23% of those formation energies) and up to 1.0. A state with fewer than two unpaired electrons had our DFT code's light search for lower electronic states, and its standard one lowered none of 180 such states. In 139 defects, VASP's r²SCAN levels on the same structures differed by 0.02 eV on average (0.8% of the first layer's HSE06 gap).", "notes": ["In HSE06's charge +2 every held start rebonded, so that the defect left the site at which it was made, or spread into the glass.", "No vacancy was annealed. An ionic glass can close up around an ionised one, so charge +2 may reach lower forms, which would raise its levels. In two bulk cells of amorphous IGZO, anneals gained 0.5 to 0.9 eV, though much of that may have been the glass's own ageing.", "None of the other charges that were tried gave HSE06 a deep level in that range. This cell can't show a shallow level.", "The defect may have further levels in its own layer's wider gap, since a charge whose orbital lies in the bands of amorphous InGaZn₄O₇ can't be kept on it here.", "In HSE06 the valence band of amorphous HfO₂ reaches into the gap of amorphous InGaZn₄O₇, to 0.24 eV, so a level or a Fermi level under that lies in that band."], "conventions": "Edges, levels and orbitals count from each functional's own valence edge of amorphous InGaZn₄O₇, where that layer comes nearest to the defect. A formation energy has the Fermi level there, and exchanges atoms with O₂ molecules. Atoms keep their numbers in the clean stack. The near atoms' places count from the defect's centre, with z across the layers. Each is at its periodic image nearest that, so a bond may cross the cell's edge. An IAO charge is an atom's charge in our DFT code's intrinsic atomic orbitals.", "the_site_in_the_clean_stack_in_HSE06": {"atoms": [{"atom": "O238", "bonds_angstrom": ["Hf 2.034", "Hf 2.048", "Hf 2.181"], "bond_angles_degrees": [107.2, 107.5, 132.7], "iao_charge": -0.77}], "distances_between_its_neighbours_angstrom": [3.4, 3.41, 3.74]}, "band_edges_eV": {"HSE06": {"amorphous InGaZn₄O₇": {"valence": 0.0, "conduction": 2.47}, "amorphous HfO₂": {"valence": 0.24, "conduction": 5.8}}, "HISS": {"amorphous InGaZn₄O₇": {"valence": 0.0, "conduction": 3.4}, "amorphous HfO₂": {"valence": 0.28, "conduction": 6.64}}, "TASK": {"amorphous InGaZn₄O₇": {"valence": 0.0, "conduction": 2.25}, "amorphous HfO₂": {"valence": 0.06, "conduction": 5.38}}, "r²SCAN": {"amorphous InGaZn₄O₇": {"valence": 0.0, "conduction": 1.32}, "amorphous HfO₂": {"valence": 0.11, "conduction": 4.55}}}, "lowest held charges as the Fermi level rises through the gap of amorphous InGaZn₄O₇": {"HSE06": ["+2"], "HISS": ["+2"], "TASK": ["+2"], "r²SCAN": ["+2"]}, "charge_states": [{"charge": "+2", "formation_energy_eV": {"HSE06": -2.98, "HISS": -3.88, "r²SCAN": -0.9}, "in_HSE06": {"net_spin_moment_mu_B": 0, "atoms": [{"atom": "Hf168", "bonds_angstrom": {"O250": 2.012, "O77": 2.075, "O139": 2.111, "O254": 2.13, "O131": 2.14, "O218": 2.359, "O210": 2.528}, "iao_charge": 1.56, "iao_charge_in_the_clean_stack": 1.53}, {"atom": "Hf145", "bonds_angstrom": {"O71": 1.996, "O78": 2.011, "O236": 2.056, "O225": 2.152, "O131": 2.233, "O201": 2.304}, "iao_charge": 1.57, "iao_charge_in_the_clean_stack": 1.54}, {"atom": "Hf170", "bonds_angstrom": {"O250": 1.978, "O239": 2.018, "O262": 2.042, "O225": 2.097, "O234": 2.177, "O245": 2.32}, "iao_charge": 1.54, "iao_charge_in_the_clean_stack": 1.57}, {"atom": "Ga9", "bonds_angstrom": {"O92": 1.818, "O122": 1.84, "O91": 1.865, "O83": 1.878}, "bond_angles_degrees": [97.2, 100.8, 101.1, 110.1, 113.2, 128.3], "iao_charge": 0.98, "iao_charge_in_the_clean_stack": 0.96}, {"atom": "O241", "bonds_angstrom": {"Zn32": 2.008, "Hf167": 2.064, "Hf169": 2.208}, "bond_angles_degrees": [96.0, 117.1, 134.0], "iao_charge": -0.94, "iao_charge_in_the_clean_stack": -0.92}, {"atom": "Zn37", "bonds_angstrom": {"O117": 1.958, "O137": 1.991, "O220": 2.028, "O127": 2.082}, "bond_angles_degrees": [97.9, 102.9, 107.0, 108.5, 113.2, 125.0], "iao_charge": 1.49, "iao_charge_in_the_clean_stack": 1.5}, {"atom": "O210", "bonds_angstrom": {"Hf175": 2.01, "Hf182": 2.276, "Hf168": 2.528, "Hf158": 2.564}, "bond_angles_degrees": [78.1, 84.1, 94.8, 108.8, 113.3, 136.5], "iao_charge": -0.84, "iao_charge_in_the_clean_stack": -0.84}, {"atom": "O131", "bonds_angstrom": {"Ga6": 1.875, "Hf168": 2.14, "Hf145": 2.233, "Hf175": 2.743}, "bond_angles_degrees": [90.0, 97.9, 102.4, 118.4, 120.7, 123.3], "iao_charge": -0.82, "iao_charge_in_the_clean_stack": -0.83}], "distances_across_the_defect_angstrom": {"Hf145–Hf170": 3.57, "Hf168–Hf145": 3.8, "Hf168–Hf170": 3.94}, "new_bonds_angstrom": {"O77–Hf182": 2.79, "O131–Hf145": 2.23, "O131–Hf175": 2.74, "Hf158–O210": 2.56, "Hf168–O210": 2.53, "Hf172–O250": 2.76, "Hf181–O237": 2.52}, "broken_bonds_angstrom": {"Ga9–O241": 2.59, "Zn37–O210": 3.07, "O131–Hf162": 3.91, "Hf157–O250": 3.25, "Hf181–O251": 3.04}, "largest_move_of_a_host_atom_angstrom": {"within 5 Å": 1.42, "beyond": 0.45}, "included_correction_for_periodic_images_eV": 0.12, "near_atoms_angstrom": {"O250": [-0.44, -0.33, 1.44], "O131": [1.04, -0.85, -0.88], "Hf145": [1.09, 1.37, -1.07], "O225": [-0.94, 1.93, -0.63], "Hf168": [0.91, -1.78, 1.05], "Hf170": [-1.65, 1.22, 1.22], "O71": [1.47, 2.1, 0.74], "Ga6": [-0.02, -1.36, -2.34], "O201": [-0.14, 0.45, -2.79], "O139": [2.22, -0.3, 1.78], "O254": [-0.39, -3.12, 0.02], "O245": [-3.15, 0.14, -0.18], "Zn46": [-1.84, 1.34, -2.28], "Hf172": [1.33, 1.25, 2.86], "O262": [-0.51, 2.26, 2.55], "O236": [2.98, 0.8, -1.66], "O142": [-1.69, -2.08, -2.41], "O210": [3.09, -2.46, -0.03], "O78": [1.31, 2.89, -2.38], "O218": [-0.42, -3.04, 2.53], "O239": [-3.26, 0.64, 2.29], "Hf175": [3.77, -0.94, -1.15], "O234": [-2.81, 3.0, 0.73], "O77": [2.21, -2.8, 2.3], "Hf169": [-1.75, 4.08, -0.75], "O91": [-1.77, 3.28, -2.77], "Hf158": [3.89, -1.47, 2.19], "O220": [3.73, -1.96, -3.05], "O127": [1.95, -4.77, -2.22], "Hf182": [3.93, -4.41, 0.8], "Zn37": [3.82, -3.94, -2.62], "O241": [-3.8, 4.64, -1.35], "Zn32": [-4.21, -4.39, -1.47], "Ga9": [-3.02, 4.22, -3.79], "Hf167": [5.31, 4.06, -0.75], "O117": [4.79, -4.72, -1.11], "O122": [-4.48, 3.21, -4.25], "O92": [-3.48, -5.03, -3.66], "O83": [-2.06, 4.21, -5.4], "O137": [4.4, -4.91, -4.26]}}, "change of HSE06's formation energy in a cell of twice the area, eV": 0.1}], "to_add_to_HSE06's_formation_energies_eV": {"with O from amorphous HfO₂ that is in equilibrium with the element Hf": -5.2}, "charges_tried_and_not_held": {"HSE06": {"0": "an electron lay in the stack's own empty states, wholly or in part"}, "r²SCAN": {"+1": "an electron lay in the stack's own empty states, wholly or in part", "0": "an electron lay in the stack's own empty states, wholly or in part"}}, "agreement_of_the_functionals": {"formation_energies_of_one_sign": "1 of 1"}, "run_times": ["r²SCAN relaxation in our DFT code, 7 runs (262 to 263 atoms): 108 to 881 s each on 16 vCPUs (AMD EPYC, Intel Xeon).", "search of the defect's forms with the learned potential PET-MAD, 2 runs (262 atoms): 335 to 442 s each on 16 vCPUs (AMD EPYC).", "r²SCAN single point with a search for lower states in our DFT code, 2 runs (262 to 263 atoms): 173 to 208 s each on 32 vCPUs (AMD EPYC).", "r²SCAN rough single points on the proposed forms in our DFT code (262 atoms): 142 s on 16 vCPUs (AMD EPYC).", "relaxations with a learned potential, and not DFT, 2 runs (262 atoms): 9 to 17 s each on one shared H100.", "HSE06 relaxation in our DFT code, 5 runs (262 to 526 atoms): 26 to 110 s each on one H200.", "HSE06 single point with a search for lower states in our DFT code (263 atoms): 1,211 s on 32 vCPUs (AMD EPYC).", "HSE06 single point with a search for lower states in our DFT code (262 atoms): 63 s on one H100.", "HISS single point with a search for lower states in our DFT code (262 atoms): 86 s on one H100.", "HISS single point with a search for lower states in our DFT code (263 atoms): 1,617 s on 32 vCPUs (AMD EPYC).", "TASK single point with a search for lower states in our DFT code, 2 runs (262 to 263 atoms): 174 to 355 s each on 32 vCPUs (AMD EPYC)."]}